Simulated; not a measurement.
{"formula": "La(CN2)F", "space_group": "P2_1/m", "property": "refractive index and optical absorption", "method": {"name": "r²SCAN by independent particles, moved to HSE06's gap, without excitons, local fields, phonons or spin–orbit coupling", "program": "dft", "known_error": "In our tests on 54 crystals with direct gaps over 1.2 eV, it missed the refractive index measured below the gap by 3% on average, while Abbe numbers were about a quarter too high, and absorption near the edge was often only half the measured."}, "notes": ["Local fields, which are strong in a molecule or a molecular ion, would lower the index most along its bonds, and can halve the birefringence. r²SCAN misplaces the f levels of La, so the transitions from or to them are unreliable.", "The onsets rest on HSE06's gap, which is too narrow in such halides, and leave out excitons, which lower a real edge and so take back part of that error. In our tests on five, that gap lay from 1.5 eV under the measured edge of absorption to 0.3 above it.", "Coordinates of k are in the reciprocal axes of the conventional cell.", "The remaining notes are on the crystal's structure and ground state.", "The gap in r²SCAN is typically 20 to 30% too narrow, by our tests."], "values": {"refractive_index_at_long_wavelengths": 2.0, "electronic_permittivity": 4.01, "refractive_index_at_589_nm": 2.05, "refractive_index_at_589_nm_by_polarisation": {"at 41° from c": 1.83, "along b": 1.85, "at 27° from a": 2.43}, "birefringence_at_long_wavelengths": 0.544, "birefringence_at_589_nm": 0.602, "abbe_number": 27, "onset_of_direct_absorption_at_1_per_μm_eV": 4.49, "onset_above_band_gap_eV": 0.3, "onset_of_direct_absorption_at_10_per_μm_eV": 4.9, "direct_absorption_at_589_nm_per_μm": 0, "efficiency_of_an_ideal_solar_cell_0.5_μm_thick_by_direct_absorption_percent": 0.0}, "structure": {"cell": {"a": 5.4, "b": 3.984, "c": 6.476, "beta": 104.59}, "sites": [["La", "2e", 0.1846, 0.25, 0.2976], ["C", "2e", 0.3377, 0.25, 0.8173], ["N", "2e", 0.1526, 0.25, 0.8951], ["N", "2e", 0.5126, 0.25, 0.7278], ["F", "2e", 0.84, 0.25, 0.4739]], "relaxed_in": "r²SCAN", "starting_structure": "a calculated one from the Alexandria database"}, "ground_state": {"method": "r²SCAN", "program": "dft", "energy_above_hull_meV_per_atom": 0, "magnetic_order": "none"}, "notes_on_the_results": {"notes": ["Every transition is moved up by 0.82 eV, which makes the least direct gap 4.48 eV, as in HSE06. The band gap in HSE06 is 4.19 eV, and without phonons nothing is absorbed between the two.", "The transition across r²SCAN's least direct gap, at the zone-boundary point k = (0.5, 0, 0), is forbidden or nearly so: its Kane energy 2|p|²/m is under 0.01 eV. The first transition at that point whose mean Kane energy is 1 eV or more lies 0.68 eV higher.", "Some polarisation reaches 1 per μm at 4.48 eV, and at 5.02 eV all of them do, a spread of 0.54 eV. The first polarisation lies at 31° from a and the last at 42° from c, 86° apart.", "Up to 11 eV, the mean ε₂, smoothed by 0.1 eV, has peaks of 4.2 at 5.9 eV and 6.1 at 7.4 eV."]}, "run_times": {"this_property": ["HSE06 single point with band energies (10 atoms, 50 k-points, bands at 4 k-points): 13 s on 16 vCPUs (AMD EPYC).", "r²SCAN single point with independent-particle optics (10 atoms, 120 k-points, 60-point k-mesh for the optics, 86 bands, k·p interpolation between the k-points): 43 s on 4 vCPUs (AMD EPYC).", "r²SCAN single point with independent-particle optics (10 atoms, 120 k-points, 1 k-point for the optics, 42 empty bands): 15 s on 4 vCPUs (AMD EPYC).", "Together these used 7.3 vCPU-minutes."]}}